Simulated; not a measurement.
{"material": "Hf0.5Zr0.5O2, as a (011) film at +2% biaxial strain", "series": ["Hf0.5Zr0.5O2, in a cell of 32 formula units, as a film at +2% strain: the film's plane changes", "Hf0.5Zr0.5O2, in a cell of 32 formula units, as a (011) film: the strain changes", "Fluorite oxides, in a cell of 32 formula units, as a (011) film at +2% strain: the host changes"], "method": "Plane-wave PAW DFT in our DFT code, with static nuclei, in a neutral periodic cell of 32 formula units, Hf16Zr16O64. Structures were searched with the learned potential PET-MAD, which also proposed the steps, and relaxed on r²SCAN+rVV10's forces at the k-point (¼, ¼, ¼). Values in r²SCAN, PBEsol and LDA are each relaxed again in that functional, on its own lattice, and HSE06's are single points on the r²SCAN+rVV10 structures. Energies, gaps and charges are taken on four k-points that include Γ, after a search for lower electronic states, which also tries spin in the main method, and in the others if the gap is narrow. A gap is between the last filled and the first empty level there, a defect's included. The smooth cutoff is centred at 570 eV, or 510 eV in HSE06. The film is a bulk cell with no surfaces, whose plane is held at this strain from the same composition's stress-free polar phase (positive is tensile). It can stretch and shear out of that plane. The polar phase's long axis is a, its polar and spacer layers alternate along b, and its polar axis is c. Space groups are those of the pure oxides. The starting state was tested for a plateau by relaxing its atoms further, towards 0.001 eV/Å, and then its cell if they moved, and any fall of over 0.5 meV per formula unit was kept. The reversed states and any minimum on a route weren't tested so. The cations are in one fixed quasi-random arrangement. Coordinations are Hoppe's effective ones, with their weighted bond lengths. Uniform reversal is a climbing elastic band on which the rows of anions along c are held in step, as is the ions' net shift along a and b. The atoms are otherwise free. A barrier is its top over the starting state. That top wasn't tested for a second unstable direction, so a lower way may lie beside it. The polarisation is half the charge that a reversal moves along c, by Berry phases. Those phases, and the images' and the reversed state's energies, are at (¼, ¼, ¼). The steepest slope is the field along c at which the band's own path would run downhill throughout. Nothing is relaxed in a field, so it only estimates the intrinsic coercive field. Real films switch by nuclei and moving walls, at lower fields. The free path holds no atoms, and its barrier depends on the cell's size. It was searched with PET-MAD, on which its way between the saddles rests. The other methods have only the saddle that is highest in the main one.", "known_errors": ["The checks against measurements give mean differences, for r²SCAN+rVV10 unless another method is named. Our marks were set beforehand. A value's is in brackets, and changes between compositions or stresses have to be within 50% of their size, with 80% going the right way.", "The polarisation by the tetragonal route, against spontaneous ones inferred from Y-doped HfO2 films: 12% off on 3 values (mark 20%). This met our marks.", "That polarisation, against √3 times the remanent one of (111) HfO2 films with Ce, Y or Zr: 2.1 times as large on 5 values (mark 20%); the changes are 46% off; 2 of 2 go the right way. This missed our marks. A remanent value counts only the part of a film that is polar and switches.", "The steepest slope of a uniform reversal's energy against its polarisation, on the route where it's least, against the coercive fields along c of (111) HfO2 films with Ce, Y or Zr: 7.7 times as large on 5 values (mark 50%). This missed our marks. Films switch by nuclei and moving walls.", "Barriers have no measured values. Other dopants weren't checked, nor the effects of vacancies or strain.", "VASP's r²SCAN+rVV10 differs by 4% on 22 barriers (of 74 meV per formula unit on average).", "In undoped crystals, on 24 barriers (of 106 meV per formula unit on average), the differences from the RPA are 5% for r²SCAN+rVV10, 7% for r²SCAN, 5% for PBEsol, 9% for LDA and 12% for HSE06.", "The free path is searched twice, the second time harder, and the lower sound one is kept. ", "Our DFT code warns that the Berry phases' mesh is coarse, but 2×2×4 k-points changed 15 polarisations by 0.3% at most.", "Another quasi-random arrangement of the dopants changed 48 uniform barriers by 11% on average, and 37 meV per formula unit at most."], "doubts": ["Some of these results are doubtful; see the notes after them."], "starting_state": {"r²SCAN+rVV10": {"a_b_c_A": [5.355, 5.046, 5.083], "angles_deg": [92.0, 90.0, 90.0], "volume_per_cation_site_A3": 34.32, "by_element": {"Hf": {"coordination": 6.6, "bond_A": 2.142, "bader_charge_e": 2.73}, "Zr": {"coordination": 6.6, "bond_A": 2.154, "bader_charge_e": 2.69}, "O": {"coordination": 3.4, "bond_A": 2.148, "bader_charge_e": -1.36}}, "mean_anion_shifts_from_fluorite_A": {"tetragonal_along_a": 0.373, "polar_along_c": 0.269, "antipolar_along_c": 0.275}, "mean_stress_in_the_plane_GPa": 7.0}, "gap_eV": {"r²SCAN+rVV10": 4.53, "HSE06": 5.67}}, "uniform_reversal": {"by the tetragonal structure": {"motion": "The threefold oxygens go back through their fluorite sites, and the same layers end polar.", "barrier_meV_per_formula_unit": {"r²SCAN+rVV10": 59.9, "PBEsol": 58.2, "LDA": 64.6, "HSE06": 55.2}, "polarisation_uC_per_cm2": {"r²SCAN+rVV10": 48.1, "r²SCAN": 45.3, "PBEsol": 48.9, "LDA": 52.1}, "steepest_slope_as_a_field_there_and_back_MV_per_cm": {"r²SCAN+rVV10": [13.3, 12.7], "PBEsol": [12.9, 12.9], "LDA": [14.7, 14.2]}, "reversed_state's_energy_meV_per_formula_unit": {"r²SCAN+rVV10": -1.8, "r²SCAN": -2.0, "PBEsol": -1.7, "LDA": -1.8}, "no_field": "In r²SCAN the band takes another way, or is too irregular for one.", "r²SCAN+rVV10": {"tetragonal_minimum": "a distorted one, in which only 47% of the Hf and Zr that could have eight bonds keep them", "polarisation_normal_to_the_film_uC_per_cm2": 33.3, "anions'_mean_travel_against_the_cations_A": 0.534, "effective_charge_of_an_anion_over_that_travel_e": -1.93, "images": {"charge_switched_uC_per_cm2": [0.0, 7.5, 15.6, 24.9, 35.4, 43.8, 48.1, 52.2, 59.7, 71.0, 80.9, 89.0, 96.1], "energy_meV_per_formula_unit": [0.0, 9.2, 31.0, 52.8, 59.9, 57.4, 54.6, 56.0, 58.1, 49.8, 27.2, 6.5, -1.8], "largest_force_left_eV_per_A": 0.05}}, "top": {"r²SCAN+rVV10": {"a_b_c_A": [5.355, 5.071, 5.077], "angles_deg": [91.8, 89.0, 89.0], "volume_per_cation_site_A3": 34.45, "by_element": {"Hf": {"coordination": 6.0, "bond_A": 2.113, "bader_charge_e": 2.73}, "Zr": {"coordination": 5.9, "bond_A": 2.127, "bader_charge_e": 2.69}, "O": {"coordination": 3.0, "bond_A": 2.122, "bader_charge_e": -1.36}}, "mean_anion_shifts_from_fluorite_A": {"tetragonal_along_a": 0.349, "polar_along_c": 0.07, "antipolar_along_c": 0.094}, "mean_stress_in_the_plane_GPa": 4.4}, "gap_eV": {"r²SCAN+rVV10": 4.84, "HSE06": 5.98}}}, "with the layers changing roles": {"motion": "The spacer layers turn polar as the polar ones turn into spacers. Halfway is the Pbcn structure, or the tetragonal one where the antipolar shift vanishes.", "barrier_meV_per_formula_unit": {"r²SCAN+rVV10": 62.6, "r²SCAN": 58.2, "PBEsol": 62.0, "LDA": 64.7, "HSE06": 61.5}, "polarisation_uC_per_cm2": {"r²SCAN+rVV10": 48.3, "r²SCAN": 45.6, "PBEsol": 49.2, "LDA": 52.3}, "steepest_slope_as_a_field_there_and_back_MV_per_cm": {"r²SCAN+rVV10": [12.5, 12.4], "r²SCAN": [12.3, 12.7], "PBEsol": [13.4, 12.9], "LDA": [13.9, 14.1]}, "reversed_state's_energy_meV_per_formula_unit": {"r²SCAN+rVV10": 0.0, "r²SCAN": 0.0, "PBEsol": 0.0, "LDA": 0.0}, "antipolar_shift_near_halfway_A": {"r²SCAN+rVV10": 0.04, "r²SCAN": 0.02, "PBEsol": 0.03, "LDA": 0.02}, "r²SCAN+rVV10": {"polarisation_normal_to_the_film_uC_per_cm2": 33.5, "anions'_mean_travel_against_the_cations_A": 0.537, "effective_charge_of_an_anion_over_that_travel_e": -1.93, "images": {"charge_switched_uC_per_cm2": [0.0, 8.5, 16.8, 24.6, 31.8, 40.1, 44.5, 55.2, 70.1, 78.0, 83.8, 89.9, 96.7], "energy_meV_per_formula_unit": [0.0, 9.4, 30.5, 49.0, 58.9, 62.5, 62.5, 62.5, 52.3, 35.2, 20.1, 6.3, 0.0], "largest_force_left_eV_per_A": 0.05}}, "top": {"r²SCAN+rVV10": {"a_b_c_A": [5.355, 5.07, 5.071], "angles_deg": [91.9, 90.1, 90.1], "volume_per_cation_site_A3": 34.41, "by_element": {"Hf": {"coordination": 5.9, "bond_A": 2.119, "bader_charge_e": 2.73}, "Zr": {"coordination": 5.9, "bond_A": 2.132, "bader_charge_e": 2.69}, "O": {"coordination": 2.9, "bond_A": 2.124, "bader_charge_e": -1.36}}, "mean_anion_shifts_from_fluorite_A": {"tetragonal_along_a": 0.332, "polar_along_c": -0.035, "antipolar_along_c": 0.049}, "mean_stress_in_the_plane_GPa": 5.9}, "gap_eV": {"r²SCAN+rVV10": 4.88, "HSE06": 5.99}}}, "across the cation planes": {"motion": "The threefold oxygens go on through a plane of cations, by the Pbcm structure. That moves charge the opposite way to the other two routes.", "barrier_meV_per_formula_unit": {"r²SCAN+rVV10": 146.7, "r²SCAN": 161.1, "PBEsol": 149.1, "LDA": 145.9, "HSE06": 181.7}, "polarisation_uC_per_cm2": {"r²SCAN+rVV10": 70.6, "r²SCAN": 72.7, "PBEsol": 70.1, "LDA": 68.9}, "steepest_slope_as_a_field_there_and_back_MV_per_cm": {"r²SCAN+rVV10": [14.6, 14.9], "r²SCAN": [15.4, 15.6], "PBEsol": [15.2, 15.4], "LDA": [15.6, 15.9]}, "reversed_state's_energy_meV_per_formula_unit": {"r²SCAN+rVV10": -1.8, "r²SCAN": -2.0, "PBEsol": -1.7, "LDA": -1.7}, "r²SCAN+rVV10": {"polarisation_normal_to_the_film_uC_per_cm2": 48.9, "anions'_mean_travel_against_the_cations_A": 0.737, "effective_charge_of_an_anion_over_that_travel_e": -2.05, "images": {"charge_switched_uC_per_cm2": [0.0, 9.3, 21.1, 35.8, 52.7, 70.8, 88.9, 105.6, 120.3, 132.0, 141.2], "energy_meV_per_formula_unit": [0.0, 9.6, 40.1, 85.9, 128.7, 146.4, 128.7, 85.4, 38.8, 7.9, -1.8], "largest_force_left_eV_per_A": 0.05}}, "top": {"r²SCAN+rVV10": {"a_b_c_A": [5.355, 4.992, 4.989], "angles_deg": [93.8, 90.0, 90.0], "volume_per_cation_site_A3": 33.27, "by_element": {"Hf": {"coordination": 6.1, "bond_A": 2.124, "bader_charge_e": 2.72}, "Zr": {"coordination": 6.1, "bond_A": 2.138, "bader_charge_e": 2.68}, "O": {"coordination": 3.1, "bond_A": 2.117, "bader_charge_e": -1.35}}, "mean_anion_shifts_from_fluorite_A": {"tetragonal_along_a": 0.364, "polar_along_c": 0.627, "antipolar_along_c": 0.627}, "mean_stress_in_the_plane_GPa": 5.8}, "gap_eV": {"r²SCAN+rVV10": 4.62, "HSE06": 5.66}}}}, "easiest_uniform_route": {"r²SCAN+rVV10": "by the tetragonal structure", "PBEsol": "by the tetragonal structure", "LDA": "by the tetragonal structure or with the layers changing roles (within 2 meV)", "HSE06": "by the tetragonal structure"}, "lowest_free_path_found": {"search": "PET-MAD relaxed 14 paths, towards 3 reversed states. The one that was kept, by its r²SCAN+rVV10 top, began as the route across the cation planes, taken by single rows of oxygen. It has 8 high summits in PET-MAD, of which r²SCAN+rVV10 refined 1.", "barrier_meV_per_formula_unit": {"r²SCAN+rVV10": 23.2, "r²SCAN": 25.6, "PBEsol": 22.1, "LDA": 21.9, "HSE06": 29.7}, "r²SCAN+rVV10": {"barrier_eV_per_cell": 0.74, "barrier_over_the_lowest_uniform_one": 0.39, "rows_of_oxygen_at_the_top": {"under a fifth of the way": 0, "on their way": 1, "over four fifths of the way": 7}}, "top": {"r²SCAN+rVV10": {"a_b_c_A": [5.355, 5.019, 5.07], "angles_deg": [92.5, 90.0, 90.0], "volume_per_cation_site_A3": 34.04, "by_element": {"Hf": {"coordination": 6.6, "bond_A": 2.138, "bader_charge_e": 2.73}, "Zr": {"coordination": 6.6, "bond_A": 2.151, "bader_charge_e": 2.69}, "O": {"coordination": 3.3, "bond_A": 2.142, "bader_charge_e": -1.35}}, "mean_anion_shifts_from_fluorite_A": {"tetragonal_along_a": 0.277, "polar_along_c": 0.925, "antipolar_along_c": 0.919}, "mean_stress_in_the_plane_GPa": 5.7}, "gap_eV": {"r²SCAN+rVV10": 4.56, "HSE06": 5.68}}}, "changes": {"from": "Hf0.5Zr0.5O2, as a (011) film at 0% biaxial strain", "the barrier to uniform reversal by the tetragonal structure, in meV per formula unit": {"r²SCAN+rVV10": -3.8, "PBEsol": -2.9, "LDA": 4.4, "HSE06": -5.8, "methods_agree_on_the_sign": "no among these, but there is no value in r²SCAN"}, "the barrier to uniform reversal with the layers changing roles, in meV per formula unit": {"r²SCAN+rVV10": -1.0, "r²SCAN": -4.1, "PBEsol": 0.9, "LDA": 4.7, "HSE06": 0.5, "methods_agree_on_the_sign": "no"}, "the barrier to uniform reversal across the cation planes, in meV per formula unit": {"r²SCAN+rVV10": -4.3, "r²SCAN": -2.6, "PBEsol": -5.9, "LDA": -6.8, "HSE06": -1.4, "methods_agree_on_the_sign": "too close to tell"}, "the barrier on the lowest free path found, in meV per formula unit": {"methods_agree_on_the_sign": "yes"}, "the polarisation that reverses by the tetragonal structure, in μC/cm²": {"r²SCAN+rVV10": -5.7, "r²SCAN": -6.7, "PBEsol": -5.6, "LDA": -4.5, "methods_agree_on_the_sign": "yes"}, "the polarisation that reverses across the cation planes, in μC/cm²": {"r²SCAN+rVV10": 3.3, "r²SCAN": 4.2, "PBEsol": 3.2, "LDA": 2.2, "methods_agree_on_the_sign": "yes"}}, "r²SCAN+rVV10_structure_at_the_top_by_the_tetragonal_structure": {"cell_A": [[10.711, 0.0, 0.0], [0.172, 10.14, -0.176], [0.172, -0.142, 10.152]], "fractional_positions": {"Hf": "0.0095 0.0004 0.0129; 0.0117 0.0008 0.5120; 0.9921 0.2430 0.7612; 0.0120 0.5021 0.5116; 0.9935 0.7453 0.2619; 0.2466 0.2476 0.5183; 0.2473 0.7470 0.5180; 0.4894 0.2474 0.2555; 0.4902 0.2468 0.7552; 0.5143 0.4963 0.0108; 0.5154 0.5009 0.5102; 0.4886 0.7457 0.2537; 0.7407 0.0080 0.7631; 0.7550 0.2511 0.0176; 0.7536 0.2530 0.5164; 0.7543 0.7533 0.0181", "Zr": "0.9940 0.2457 0.2642; 0.0075 0.4984 0.0130; 0.9922 0.7446 0.7642; 0.2496 0.0014 0.2659; 0.2461 0.9996 0.7656; 0.2486 0.2472 0.0161; 0.2496 0.5017 0.2650; 0.2463 0.4986 0.7654; 0.2480 0.7470 0.0159; 0.5126 0.9977 0.0106; 0.5129 0.0014 0.5103; 0.4904 0.7464 0.7557; 0.7440 0.0089 0.2641; 0.7432 0.5091 0.2629; 0.7420 0.5062 0.7635; 0.7553 0.7532 0.5172", "O": "0.1500 0.1203 0.1325; 0.0976 0.1287 0.3869; 0.1490 0.1212 0.6338; 0.0940 0.1251 0.8844; 0.0921 0.3760 0.1537; 0.1650 0.3885 0.4061; 0.0890 0.3734 0.6511; 0.1617 0.3835 0.9031; 0.1491 0.6225 0.1343; 0.0966 0.6298 0.3859; 0.1500 0.6197 0.6324; 0.0943 0.6236 0.8851; 0.0899 0.8769 0.1540; 0.1665 0.8893 0.4072; 0.0899 0.8740 0.6511; 0.1599 0.8844 0.9034; 0.3995 0.1208 0.1268; 0.3420 0.1461 0.3716; 0.3983 0.1251 0.6245; 0.3421 0.1395 0.8709; 0.3437 0.3661 0.1429; 0.4152 0.3928 0.3822; 0.3420 0.3679 0.6418; 0.4117 0.3854 0.8861; 0.3995 0.6195 0.1240; 0.3404 0.6473 0.3690; 0.3994 0.6243 0.6214; 0.3397 0.6402 0.8694; 0.3425 0.8650 0.1448; 0.4157 0.8904 0.3827; 0.3417 0.8684 0.6427; 0.4091 0.8839 0.8885; 0.6491 0.1292 0.1372; 0.5956 0.1395 0.3871; 0.6497 0.1310 0.6377; 0.5936 0.1319 0.8843; 0.5927 0.3808 0.1510; 0.6693 0.3925 0.4090; 0.5900 0.3824 0.6505; 0.6660 0.3853 0.9068; 0.6482 0.6283 0.1354; 0.5941 0.6370 0.3853; 0.6490 0.6285 0.6362; 0.5920 0.6301 0.8852; 0.5927 0.8802 0.1504; 0.6697 0.8927 0.4093; 0.5910 0.8849 0.6525; 0.6662 0.8856 0.9048; 0.9005 0.1088 0.1492; 0.8479 0.1134 0.4006; 0.9005 0.1032 0.6511; 0.8441 0.1076 0.9014; 0.8379 0.3560 0.1666; 0.9165 0.3551 0.4198; 0.8349 0.3493 0.6711; 0.9156 0.3499 0.9178; 0.8996 0.6100 0.1489; 0.8483 0.6129 0.3987; 0.9007 0.6050 0.6493; 0.8435 0.6104 0.9005; 0.8364 0.8538 0.1702; 0.9188 0.8551 0.4179; 0.8350 0.8524 0.6720; 0.9158 0.8510 0.9225"}}, "notes_on_the_results": {"doubts": ["In r²SCAN the band by the tetragonal structure settled on another way than in r²SCAN+rVV10, so its top (56.3 meV per formula unit) isn't counted as this route's barrier.", "In PBEsol the band by the tetragonal structure turns sharply at its highest image, which thus wasn't climbing when the band ended. So that barrier is only that image's height, and may be no saddle's."]}, "run_times": ["tighter r²SCAN+rVV10 relaxations of the phases in our DFT code, 6 runs (96 atoms): 60 to 124 s each on 8 vCPUs (AMD EPYC 9755, Intel Xeon).", "one route's r²SCAN+rVV10 relaxations and elastic bands in our DFT code, with starts and steps from PET-MAD, 4 runs (96 atoms): 566 to 1,400 s each on 8 vCPUs (AMD EPYC 9755).", "a search for paths with PET-MAD, and its r²SCAN+rVV10 saddles in our DFT code, 2 runs (96 atoms): 886 to 1,452 s each on 16 vCPUs (Intel Xeon 6975P-C).", "r²SCAN+rVV10 single points in our DFT code, with a search for lower electronic states and Bader charges (96 atoms): 2,107 s on 8 vCPUs (AMD EPYC 9755).", "the phases, bands and saddle relaxed again in r²SCAN, in our DFT code, with steps from PET-MAD (96 atoms): 5,105 s on 8 vCPUs (AMD EPYC 9755).", "tighter r²SCAN relaxations of the phases in our DFT code (96 atoms): 314 s on 8 vCPUs (AMD EPYC 9755).", "r²SCAN single points in our DFT code, with a search for lower electronic states (96 atoms): 1,096 s on 8 vCPUs (AMD EPYC 9755).", "the phases, bands and saddle relaxed again in PBEsol, in our DFT code, with steps from PET-MAD (96 atoms): 2,004 s on 8 vCPUs (AMD EPYC 9755).", "tighter PBEsol relaxations of the phases in our DFT code (96 atoms): 277 s on 8 vCPUs (Intel Xeon 6975P-C).", "PBEsol single points in our DFT code, with a search for lower electronic states (96 atoms): 230 s on 8 vCPUs (AMD EPYC 9755).", "the phases, bands and saddle relaxed again in LDA, in our DFT code, with steps from PET-MAD (96 atoms): 1,733 s on 8 vCPUs (AMD EPYC 9755).", "tighter LDA relaxations of the phases in our DFT code (96 atoms): 214 s on 8 vCPUs (AMD EPYC 9755).", "LDA single points in our DFT code, with a search for lower electronic states (96 atoms): 182 s on 8 vCPUs (AMD EPYC 9755).", "HSE06 single points in our DFT code, with a search for lower electronic states (96 atoms): 70 s on one H100.", "r²SCAN+rVV10 single points in our DFT code, with a search for lower electronic states and Berry phases (96 atoms): 2,090 s on 8 vCPUs (AMD EPYC 9755).", "r²SCAN single points in our DFT code, with a search for lower electronic states and Berry phases (96 atoms): 2,828 s on 8 vCPUs (AMD EPYC 9755).", "PBEsol single points in our DFT code, with a search for lower electronic states and Berry phases (96 atoms): 591 s on 8 vCPUs (Intel Xeon 6975P-C).", "LDA single points in our DFT code, with a search for lower electronic states and Berry phases (96 atoms): 483 s on 8 vCPUs (AMD EPYC 9755)."]}